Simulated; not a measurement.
{"formula": "K2ZnS2", "space_group": "Ibam", "property": "refractive index and optical absorption", "method": {"name": "r²SCAN+rVV10 by independent particles, moved to HSE06's gap, without excitons, local fields, phonons or spin–orbit coupling", "program": "dft", "known_error": "In our tests on 54 crystals with direct gaps over 1.2 eV, it missed the refractive index measured below the gap by 3% on average, while Abbe numbers were about a quarter too high, and absorption near the edge was often only half the measured."}, "notes": ["The onsets share the error of HSE06's gap. In our tests on 150 semiconductors to which it gave 1 to 4 eV, HSE06 missed the measured gap by 0.3 eV on average, and was up to about 1 eV too narrow in ionic ones.", "The remaining notes are on the crystal's structure and ground state.", "The gap in r²SCAN+rVV10 is typically 20 to 30% too narrow, by our tests."], "values": {"refractive_index_at_long_wavelengths": 1.95, "electronic_permittivity": 3.82, "refractive_index_at_589_nm": 2.02, "refractive_index_at_589_nm_by_polarisation": {"along a": 1.99, "along b": 1.99, "along c": 2.07}, "birefringence_at_long_wavelengths": 0.068, "birefringence_at_589_nm": 0.076, "abbe_number": 20, "onset_of_direct_absorption_at_1_per_μm_eV": 3.95, "onset_above_band_gap_eV": 0.04, "onset_of_direct_absorption_at_10_per_μm_eV": 4.75, "direct_absorption_at_589_nm_per_μm": 0, "efficiency_of_an_ideal_solar_cell_0.5_μm_thick_by_direct_absorption_percent": 0.1}, "structure": {"cell": {"a": 6.643, "b": 12.581, "c": 6.132}, "sites": [["K", "8j", 0.1677, 0.3542, 0], ["Zn", "4a", 0, 0, 0.25], ["S", "8j", 0.1896, 0.1028, 0]], "relaxed_in": "r²SCAN+rVV10", "starting_structure": "a calculated one from the Materials Project"}, "ground_state": {"method": "r²SCAN+rVV10", "program": "dft", "energy_above_hull_meV_per_atom": 0, "magnetic_order": "none"}, "notes_on_the_results": {"notes": ["Every transition is moved up by 0.61 eV, which makes the least direct gap 3.91 eV, as in HSE06. That is also its band gap.", "The transition across r²SCAN+rVV10's least direct gap, at Γ, is allowed: its Kane energy 2|p|²/m is 4.68 eV, as a mean over polarisations (7.3 along a, 6.8 along b and 0.00 along c). That is summed over the 2 transitions within about 0.03 eV of the lowest. Another strong transition lies only 0.10 eV higher, and isn't counted.", "Some polarisation reaches 1 per μm at 3.92 eV, and at 4.02 eV all of them do, a spread of 0.10 eV. By axis, it is first reached at 3.94 eV along a, 3.92 eV along b and 4.02 eV along c.", "Up to 11 eV, the mean ε₂, smoothed by 0.1 eV, has a peak of 8.5 at 6.5 eV."]}, "run_times": {"this_property": ["HSE06 single point with band energies (10 atoms, 3×3×3 k-mesh, bands at 5 k-points): 15 s on 16 vCPUs (Intel Xeon).", "r²SCAN+rVV10 single point with independent-particle optics (10 atoms, 72 k-points, 36-point k-mesh for the optics, 89 bands, k·p interpolation between the k-points): 56 s on 4 vCPUs (Intel Xeon).", "r²SCAN+rVV10 single point with independent-particle optics (10 atoms, 72 k-points, 1 k-point for the optics, 21 empty bands): 31 s on 4 vCPUs (Intel Xeon).", "Together these used 9.8 vCPU-minutes."]}}